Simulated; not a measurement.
{"series": "On MgCl₂(10-14), one Mg atom takes one SCH₃ after another", "what_changes": "their number", "about": "These values are gathered from the members' own records, and the series may have further members that aren't given here. A pair of members is compared in the methods that have both. The methods disagree on it if two put it in opposite orders, each by more than any stated margin, and it's otherwise too close to tell if one is within that margin. Signs are counted likewise. A percentage is null where the mean size is within the margin. Agreement between methods doesn't show that they're right.", "quantities": [{"quantity": "the energy to take up the last ligand from its acid, in eV", "methods_and_checks": ["A model of a step in thermal atomic layer etching. Materials and reagents are varied systematically, so this pair needn't be a known or workable etch. Each value is the energy of its equation's right side less the left, so a large positive one is a very unfavourable step. What isn't in square brackets is a gas. Each gas is the one written molecule, though some would condense or form dimers, as those of Al and Ga do strongly. Plane-wave PAW DFT, with no zero-point terms. Learned potentials proposed the structures, r²SCAN+rVV10 converged them, and any other method is a single point on those. RPBE has no dispersion term, so can put a state that dispersion binds, as it does a large adsorbed molecule, far too high. This sort missed our check against the temperatures at which chlorosilanes and TiCl₄ begin to etch fluoride powders, which tests only an order. Over 17 cases, the energy of an atom's whole removal from one flat face in r²SCAN+rVV10 put 28 of 38 like pairs (74%) in the measured order, where the mark was 75% and chance gives 50%. Those cases rest on seven slabs, and no other ligand or sort of surface was tested. With two or more ligands on the atom, one search alone can miss a far lower form. "], "members": [{"member": "1", "note": "[surface] + CH₃SH → [Mg with 1 SCH₃] + HCl.", "r²SCAN+rVV10": 0.63, "HSE06-D3(BJ)": 0.52, "rev-vdW-DF2": 0.6, "RPBE": 0.81, "ωB97M-V": 0.65}, {"member": "2", "note": "[Mg with 1 SCH₃] + CH₃SH → [Mg with 2 SCH₃] + HCl.", "r²SCAN+rVV10": 0.69, "HSE06-D3(BJ)": 0.54, "rev-vdW-DF2": 0.65, "RPBE": 0.98, "ωB97M-V": 0.67}], "agreement": {"margin": 0.03, "all methods but RPBE": {"on_each_member's_sign": {"agree": 2, "disagree": 0}, "on_each_pair's_order": {"agree": 0, "disagree": 0, "too_close_to_tell": 1}}, "all methods": {"on_each_member's_sign": {"agree": 2, "disagree": 0}, "on_each_pair's_order": {"agree": 0, "disagree": 0, "too_close_to_tell": 1}}, "HSE06-D3(BJ) against r²SCAN+rVV10": {"on_each_member's_sign": {"agree": 2, "disagree": 0}, "on_each_pair's_order": {"agree": 0, "disagree": 0, "too_close_to_tell": 1}, "mean_difference": -0.13, "mean_absolute_difference_as_percent_of_the_mean_size": 19.7, "mean_absolute_difference_in_changes_between_members_as_percent_of_their_mean_size": 66.7}, "rev-vdW-DF2 against r²SCAN+rVV10": {"on_each_member's_sign": {"agree": 2, "disagree": 0}, "on_each_pair's_order": {"agree": 1, "disagree": 0}, "mean_difference": -0.035, "mean_absolute_difference_as_percent_of_the_mean_size": 5.3, "mean_absolute_difference_in_changes_between_members_as_percent_of_their_mean_size": 16.7}, "ωB97M-V against r²SCAN+rVV10": {"on_each_member's_sign": {"agree": 2, "disagree": 0}, "on_each_pair's_order": {"agree": 0, "disagree": 0, "too_close_to_tell": 1}, "mean_difference": 0.0, "mean_absolute_difference_as_percent_of_the_mean_size": 3.0, "mean_absolute_difference_in_changes_between_members_as_percent_of_their_mean_size": 66.7}, "RPBE against r²SCAN+rVV10": {"on_each_member's_sign": {"agree": 2, "disagree": 0}, "on_each_pair's_order": {"agree": 1, "disagree": 0}, "mean_difference": 0.235, "mean_absolute_difference_as_percent_of_the_mean_size": 35.6, "mean_absolute_difference_in_changes_between_members_as_percent_of_their_mean_size": 183.3}}}, {"quantity": "the energy for the atom to leave with its ligands, in eV", "methods_and_checks": ["A model of a step in thermal atomic layer etching. Materials and reagents are varied systematically, so this pair needn't be a known or workable etch. Each value is the energy of its equation's right side less the left, so a large positive one is a very unfavourable step. What isn't in square brackets is a gas. Each gas is the one written molecule, though some would condense or form dimers, as those of Al and Ga do strongly. Plane-wave PAW DFT, with no zero-point terms. Learned potentials proposed the structures, r²SCAN+rVV10 converged them, and any other method is a single point on those. RPBE has no dispersion term, so can put a state that dispersion binds, as it does a large adsorbed molecule, far too high. This sort missed our check against the temperatures at which chlorosilanes and TiCl₄ begin to etch fluoride powders, which tests only an order. Over 17 cases, the energy of an atom's whole removal from one flat face in r²SCAN+rVV10 put 28 of 38 like pairs (74%) in the measured order, where the mark was 75% and chance gives 50%. Those cases rest on seven slabs, and no other ligand or sort of surface was tested. With two or more ligands on the atom, one search alone can miss a far lower form. "], "members": [{"member": "1", "note": "[Mg with 1 SCH₃] → [vacancy] + MgCl(SCH₃).", "r²SCAN+rVV10": 3.67, "HSE06-D3(BJ)": 3.82, "rev-vdW-DF2": 3.31, "RPBE": 2.01, "ωB97M-V": 3.65}, {"member": "2", "note": "[Mg with 2 SCH₃] → [vacancy] + Mg(SCH₃)₂.", "r²SCAN+rVV10": 3.91, "HSE06-D3(BJ)": 4.15, "rev-vdW-DF2": 3.53, "RPBE": 1.89, "ωB97M-V": 3.91}], "agreement": {"margin": 0.03, "all methods but RPBE": {"on_each_member's_sign": {"agree": 2, "disagree": 0}, "on_each_pair's_order": {"agree": 1, "disagree": 0}}, "all methods": {"on_each_member's_sign": {"agree": 2, "disagree": 0}, "on_each_pair's_order": {"agree": 0, "disagree": 1}}, "HSE06-D3(BJ) against r²SCAN+rVV10": {"on_each_member's_sign": {"agree": 2, "disagree": 0}, "on_each_pair's_order": {"agree": 1, "disagree": 0}, "mean_difference": 0.195, "mean_absolute_difference_as_percent_of_the_mean_size": 5.1, "mean_absolute_difference_in_changes_between_members_as_percent_of_their_mean_size": 37.5}, "rev-vdW-DF2 against r²SCAN+rVV10": {"on_each_member's_sign": {"agree": 2, "disagree": 0}, "on_each_pair's_order": {"agree": 1, "disagree": 0}, "mean_difference": -0.37, "mean_absolute_difference_as_percent_of_the_mean_size": 9.8, "mean_absolute_difference_in_changes_between_members_as_percent_of_their_mean_size": 8.3}, "ωB97M-V against r²SCAN+rVV10": {"on_each_member's_sign": {"agree": 2, "disagree": 0}, "on_each_pair's_order": {"agree": 1, "disagree": 0}, "mean_difference": -0.01, "mean_absolute_difference_as_percent_of_the_mean_size": 0.3, "mean_absolute_difference_in_changes_between_members_as_percent_of_their_mean_size": 8.3}, "RPBE against r²SCAN+rVV10": {"on_each_member's_sign": {"agree": 2, "disagree": 0}, "on_each_pair's_order": {"agree": 0, "disagree": 1}, "mean_difference": -1.84, "mean_absolute_difference_as_percent_of_the_mean_size": 48.5, "mean_absolute_difference_in_changes_between_members_as_percent_of_their_mean_size": 150.0}}}, {"quantity": "the energy of the whole removal from this site, in eV", "methods_and_checks": ["A model of a step in thermal atomic layer etching. Materials and reagents are varied systematically, so this pair needn't be a known or workable etch. Each value is the energy of its equation's right side less the left, so a large positive one is a very unfavourable step. What isn't in square brackets is a gas. Each gas is the one written molecule, though some would condense or form dimers, as those of Al and Ga do strongly. Plane-wave PAW DFT, with no zero-point terms. Learned potentials proposed the structures, r²SCAN+rVV10 converged them, and any other method is a single point on those. RPBE has no dispersion term, so can put a state that dispersion binds, as it does a large adsorbed molecule, far too high. This sort missed our check against the temperatures at which chlorosilanes and TiCl₄ begin to etch fluoride powders, which tests only an order. Over 17 cases, the energy of an atom's whole removal from one flat face in r²SCAN+rVV10 put 28 of 38 like pairs (74%) in the measured order, where the mark was 75% and chance gives 50%. Those cases rest on seven slabs, and no other ligand or sort of surface was tested. With two or more ligands on the atom, one search alone can miss a far lower form. "], "members": [{"member": "1", "note": "[surface] + CH₃SH → [vacancy] + MgCl(SCH₃) + HCl.", "r²SCAN+rVV10": 4.29, "HSE06-D3(BJ)": 4.33, "rev-vdW-DF2": 3.91, "RPBE": 2.82, "ωB97M-V": 4.29}, {"member": "2", "note": "[surface] + 2 CH₃SH → [vacancy] + Mg(SCH₃)₂ + 2 HCl.", "r²SCAN+rVV10": 5.22, "HSE06-D3(BJ)": 5.21, "rev-vdW-DF2": 4.77, "RPBE": 3.68, "ωB97M-V": 5.22}], "agreement": {"margin": 0.03, "all methods but RPBE": {"on_each_member's_sign": {"agree": 2, "disagree": 0}, "on_each_pair's_order": {"agree": 1, "disagree": 0}}, "all methods": {"on_each_member's_sign": {"agree": 2, "disagree": 0}, "on_each_pair's_order": {"agree": 1, "disagree": 0}}, "HSE06-D3(BJ) against r²SCAN+rVV10": {"on_each_member's_sign": {"agree": 2, "disagree": 0}, "on_each_pair's_order": {"agree": 1, "disagree": 0}, "mean_difference": 0.015, "mean_absolute_difference_as_percent_of_the_mean_size": 0.5, "mean_absolute_difference_in_changes_between_members_as_percent_of_their_mean_size": 5.4}, "rev-vdW-DF2 against r²SCAN+rVV10": {"on_each_member's_sign": {"agree": 2, "disagree": 0}, "on_each_pair's_order": {"agree": 1, "disagree": 0}, "mean_difference": -0.415, "mean_absolute_difference_as_percent_of_the_mean_size": 8.7, "mean_absolute_difference_in_changes_between_members_as_percent_of_their_mean_size": 7.5}, "ωB97M-V against r²SCAN+rVV10": {"on_each_member's_sign": {"agree": 2, "disagree": 0}, "on_each_pair's_order": {"agree": 1, "disagree": 0}, "mean_difference": 0.0, "mean_absolute_difference_as_percent_of_the_mean_size": 0.0, "mean_absolute_difference_in_changes_between_members_as_percent_of_their_mean_size": 0.0}, "RPBE against r²SCAN+rVV10": {"on_each_member's_sign": {"agree": 2, "disagree": 0}, "on_each_pair's_order": {"agree": 1, "disagree": 0}, "mean_difference": -1.5, "mean_absolute_difference_as_percent_of_the_mean_size": 31.7, "mean_absolute_difference_in_changes_between_members_as_percent_of_their_mean_size": 7.5}}}, {"quantity": "the energy of the whole removal from the bulk crystal, in eV", "methods_and_checks": ["A model of a step in thermal atomic layer etching. Materials and reagents are varied systematically, so this pair needn't be a known or workable etch. Each value is the energy of its equation's right side less the left, so a large positive one is a very unfavourable step. What isn't in square brackets is a gas. Each gas is the one written molecule, though some would condense or form dimers, as those of Al and Ga do strongly. Plane-wave PAW DFT, with no zero-point terms. Learned potentials proposed the structures, r²SCAN+rVV10 converged them, and any other method is a single point on those. RPBE has no dispersion term, so can put a state that dispersion binds, as it does a large adsorbed molecule, far too high. This sort missed our check against the temperatures at which chlorosilanes and TiCl₄ begin to etch fluoride powders, which tests only an order. Over 17 cases, the energy of an atom's whole removal from one flat face in r²SCAN+rVV10 put 28 of 38 like pairs (74%) in the measured order, where the mark was 75% and chance gives 50%. Those cases rest on seven slabs, and no other ligand or sort of surface was tested. With two or more ligands on the atom, one search alone can miss a far lower form. "], "members": [{"member": "1", "note": "[Mg's share of the crystal] + CH₃SH → MgCl(SCH₃) + HCl.", "r²SCAN+rVV10": 3.62, "HSE06-D3(BJ)": 3.64, "rev-vdW-DF2": 3.25, "RPBE": 2.36, "ωB97M-V": 3.6}, {"member": "2", "note": "[Mg's share of the crystal] + 2 CH₃SH → Mg(SCH₃)₂ + 2 HCl.", "r²SCAN+rVV10": 4.54, "HSE06-D3(BJ)": 4.51, "rev-vdW-DF2": 4.12, "RPBE": 3.23, "ωB97M-V": 4.53}], "agreement": {"margin": 0.03, "all methods but RPBE": {"on_each_member's_sign": {"agree": 2, "disagree": 0}, "on_each_pair's_order": {"agree": 1, "disagree": 0}}, "all methods": {"on_each_member's_sign": {"agree": 2, "disagree": 0}, "on_each_pair's_order": {"agree": 1, "disagree": 0}}, "HSE06-D3(BJ) against r²SCAN+rVV10": {"on_each_member's_sign": {"agree": 2, "disagree": 0}, "on_each_pair's_order": {"agree": 1, "disagree": 0}, "mean_difference": -0.005, "mean_absolute_difference_as_percent_of_the_mean_size": 0.6, "mean_absolute_difference_in_changes_between_members_as_percent_of_their_mean_size": 5.4}, "rev-vdW-DF2 against r²SCAN+rVV10": {"on_each_member's_sign": {"agree": 2, "disagree": 0}, "on_each_pair's_order": {"agree": 1, "disagree": 0}, "mean_difference": -0.395, "mean_absolute_difference_as_percent_of_the_mean_size": 9.7, "mean_absolute_difference_in_changes_between_members_as_percent_of_their_mean_size": 5.4}, "ωB97M-V against r²SCAN+rVV10": {"on_each_member's_sign": {"agree": 2, "disagree": 0}, "on_each_pair's_order": {"agree": 1, "disagree": 0}, "mean_difference": -0.015, "mean_absolute_difference_as_percent_of_the_mean_size": 0.4, "mean_absolute_difference_in_changes_between_members_as_percent_of_their_mean_size": 1.1}, "RPBE against r²SCAN+rVV10": {"on_each_member's_sign": {"agree": 2, "disagree": 0}, "on_each_pair's_order": {"agree": 1, "disagree": 0}, "mean_difference": -1.29, "mean_absolute_difference_as_percent_of_the_mean_size": 31.5, "mean_absolute_difference_in_changes_between_members_as_percent_of_their_mean_size": 5.4}}}]}